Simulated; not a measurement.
{"formula": "CdP2", "space_group": "Pna2_1", "property": "elastic stiffness", "method": {"name": "r²SCAN, from the stresses under strains of about 1% with the atoms relaxed, at 0 K", "program": "dft", "known_error": "In our tests of r²SCAN on semiconductors and insulators without moments, the bulk modulus was typically 6% from the measured one (167 crystals), and the shear modulus 4%, mostly too high (57)."}, "notes": ["The constants are the independent ones, in Voigt's notation, with x along a and y in the plane of a and b.", "The first three moduli are a polycrystal's, as Hill's means of Reuss's and Voigt's bounds, and they give the sound speeds and the Debye temperature. The hydrostatic bulk modulus is a single crystal's, in the limit of zero pressure. The minimum conductivity is Cahill's estimate of what vibrations alone would carry in the same solid fully disordered, at high temperature, and isn't the crystal's.", "An elastically stable crystal can still have unstable vibrations.", "The remaining notes are on the crystal's structure and ground state.", "The gap in r²SCAN is typically 20 to 30% too narrow, by our tests."], "structure": {"cell": {"a": 9.932, "b": 5.434, "c": 5.202}, "sites": [["Cd", "4a", 0.1521, 0.101, 0], ["P", "4a", 0.0065, 0.7259, 0.1488], ["P", "4a", 0.1201, 0.441, 0.3456]], "relaxed_in": "r²SCAN", "starting_structure": "a measured one from the Crystallography Open Database"}, "values": {"bulk_modulus_GPa": 62.0, "shear_modulus_GPa": 30.1, "young_modulus_GPa": 77.6, "poisson_ratio": 0.29, "elastically_stable": true, "elastic_constants_GPa": {"C11": 107, "C12": 47.3, "C13": 44.2, "C22": 91.4, "C23": 45.0, "C33": 88.7, "C44": 41.0, "C55": 31.1, "C66": 30.9}, "density_g_per_cm3": 4.12, "hydrostatic_bulk_modulus_GPa": 61.8, "bulk_modulus_bounds_GPa": [61.8, 62.3], "shear_modulus_bounds_GPa": [29.5, 30.7], "universal_anisotropy_index": 0.21, "bulk_over_shear_modulus": 2.06, "young_moduli_along_x_y_z_GPa": [76.2, 61.3, 61.3], "linear_compressibilities_along_x_y_z_per_TPa": [4.24, 5.65, 6.3], "longitudinal_sound_speed_km_per_s": 4.98, "transverse_sound_speed_km_per_s": 2.7, "mean_sound_speed_km_per_s": 3.01, "debye_temperature_K": 314, "minimum_lattice_thermal_conductivity_W_per_m_K": 0.71}, "measured": ["Measured: density 4.19 g/cm³ (α, single crystal, directly measured density)."], "ground_state": {"method": "r²SCAN", "program": "dft", "energy_above_hull_meV_per_atom": 0, "magnetic_order": "none"}, "run_times": {"this_property": ["r²SCAN relaxation in a fixed cell for the elastic constants, 6 runs (12 atoms, 64 k-points): from 15 s (4 steps) to 38 s (5 steps) on 16 vCPUs, summing to 2.4 min.", "r²SCAN relaxation in a fixed cell for the elastic constants (12 atoms, 64 k-points, 3 steps): 65 s on 4 vCPUs (Intel Xeon).", "Together these used 43 vCPU-minutes."]}}